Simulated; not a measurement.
{"material": "amorphous Ge₁₅In₁₅Te₇₀", "nominal_atomic_percent": {"Ge": 15.0, "In": 15.0, "Te": 70.0}, "how_its_cells_were_made": "A learned potential (a NEP) cooled 6 melts of about 100 atoms (starting temperature 1200 K) at 0.7 K/ps, under 0.3 GPa, and another, PET-MAD, annealed them. VASP, in r²SCAN+rVV10 without spin, then relaxed each glass's atoms and volume at 0 K. The melts were cooled under a load, which was chosen to bring six trial glasses near their measured densities. So fast a quench leaves more disorder than a real glass has, and the composition may really crystallise or unmix.", "cell": "Number 4 of 6. One cell's values scatter about the glass's.", "atoms_in_the_cell": {"Ge": 15, "In": 16, "Te": 72}, "structure": {"method": "A learned potential's quench, last relaxed in r²SCAN+rVV10 by our DFT code.", "cubic_cell_side_angstrom": 15.216, "positions_angstrom": {"Ge": [[6.55, 8.04, 10.49], [2.97, 7.43, 2.1], [2.02, 15.09, 12.35], [14.2, 7.79, 11.62], [2.9, 0.53, 6.13], [14.16, 0.05, 1.47], [7.72, 11.28, 13.96], [13.42, 10.35, 3.78], [2.1, 11.7, 11.29], [12.67, 7.96, 3.29], [9.97, 5.96, 4.83], [7.02, 11.7, 9.69], [15.0, 2.51, 6.37], [10.3, 11.66, 10.64], [13.05, 14.84, 14.49]], "In": [[12.8, 2.87, 3.08], [4.36, 10.87, 1.69], [9.31, 7.55, 15.11], [9.48, 3.45, 13.41], [9.35, 13.56, 7.09], [13.37, 6.67, 7.79], [2.44, 7.79, 13.41], [11.87, 11.04, 12.84], [6.98, 8.33, 3.3], [0.15, 14.53, 8.97], [5.77, 4.35, 11.01], [6.2, 11.59, 5.97], [10.77, 6.31, 10.93], [5.89, 1.33, 13.19], [5.97, 5.65, 6.97], [14.35, 13.94, 5.13]], "Te": [[0.25, 1.18, 11.03], [10.29, 8.75, 2.26], [10.47, 11.73, 0.03], [14.66, 6.44, 1.01], [11.09, 5.75, 13.74], [4.19, 8.83, 3.94], [7.06, 14.67, 14.84], [3.12, 1.83, 13.9], [9.44, 0.43, 5.21], [5.11, 15.14, 4.79], [12.65, 11.8, 5.8], [8.19, 13.0, 11.66], [4.56, 6.38, 9.35], [7.17, 10.61, 1.62], [1.16, 5.39, 14.16], [0.51, 13.38, 2.5], [7.51, 1.3, 1.68], [10.21, 2.07, 0.63], [1.33, 1.72, 4.41], [5.01, 10.72, 12.98], [14.37, 5.14, 11.64], [4.14, 12.58, 4.29], [1.09, 3.65, 8.32], [5.35, 9.36, 7.35], [12.53, 4.5, 9.49], [10.84, 1.73, 11.73], [3.74, 13.95, 10.84], [3.18, 0.13, 1.27], [4.47, 5.71, 0.81], [1.72, 13.53, 6.84], [0.88, 6.99, 7.34], [7.32, 3.7, 4.01], [0.79, 10.08, 4.23], [8.22, 5.83, 9.93], [15.0, 11.9, 9.85], [5.27, 7.96, 13.17], [15.06, 2.5, 1.36], [6.16, 1.56, 10.31], [3.62, 5.28, 5.36], [12.35, 8.54, 9.89], [1.35, 8.72, 11.03], [12.26, 0.09, 3.27], [1.09, 12.94, 13.76], [10.57, 4.39, 2.27], [13.65, 13.36, 12.4], [7.93, 7.47, 5.89], [8.95, 10.02, 8.99], [3.36, 2.06, 8.24], [13.41, 0.6, 7.26], [3.03, 3.8, 11.7], [13.48, 4.35, 5.37], [8.9, 11.52, 5.08], [11.64, 7.92, 5.87], [7.46, 3.14, 6.85], [6.56, 13.63, 7.93], [8.35, 13.82, 3.39], [12.85, 2.18, 13.88], [10.17, 3.93, 6.66], [0.67, 9.72, 6.96], [2.02, 9.37, 0.58], [4.61, 3.16, 3.91], [13.42, 8.9, 13.83], [1.11, 5.89, 3.12], [8.78, 1.51, 9.5], [6.76, 3.99, 13.72], [13.51, 11.84, 1.6], [4.66, 10.45, 9.89], [8.77, 9.06, 12.83], [7.18, 6.15, 1.47], [11.32, 13.48, 9.03], [3.83, 13.1, 15.04], [10.47, 14.36, 14.35]]}}, "density": {"method": "The volume that VASP's r²SCAN+rVV10 gave after the learned potential's quench.", "known_error": "It was about 4% under the measured density in 32 chalcogenide glasses and films.", "g_per_cm3": 5.71}, "thermal_conductivity": {"method": "Calculated by the harmonic theory of Allen and Feldman, in r²SCAN+rVV10 without spin, by our plane-wave PAW DFT code. That relaxed the cell's atoms again at its volume, to 0.003 eV/Å, and found its force constants by perturbation theory, at 300 eV and Γ. They were interpolated to 4×4×4 wavevectors, with the long-ranged forces of the Born charges. A mode's diffusivity sums its couplings to the others by the heat flux, and we gave that sum's delta function a Gaussian's standard deviation of 0.27 meV, which is four spacings of the lower half of the modes. The modes have Bose–Einstein statistics, and the structure is frozen at every temperature. Anharmonicity, the long free paths of sound waves, any electrons' heat and a film's interfaces are left out.", "known_error": "It usually reads low, and it failed its check on changes. For about 35 chalcogenide glasses and films at room temperature, it gave a median of about 0.75 of the measured value, and 0.6 to 1.15 for eight in ten. Most bulk selenides read about 0.7, as did Ge₂Sb₂Te₅, the best-measured film, while one laboratory's films and two Te-rich glasses mostly read high. It followed the changes among bulk Ge–Ga–Se glasses, but among like tellurides it did worse than assuming none. Other temperatures are unchecked, and many such glasses soften or crystallise below 600 K.", "at_300_k_w_per_m_k": 0.137, "along_x_y_and_z_at_300_k_w_per_m_k": [0.133, 0.124, 0.153], "by_temperature_w_per_m_k": {"100 K": 0.129, "150 K": 0.134, "200 K": 0.136, "250 K": 0.136, "300 K": 0.137, "400 K": 0.137, "500 K": 0.137, "600 K": 0.138}}, "dielectric_response": {"method": "Perturbation theory in r²SCAN+rVV10 by our DFT code, on one shifted k-point, with the ions' part from the harmonic modes at Γ. One soft mode can dominate that part in a cell.", "known_error": "These weren't checked against measurements, and defect levels in a quenched cell's gap can inflate them. In 99 chalcogenide cells the electronic constant was a median 6% above that of a method in VASP, and the static one 9%. In this cell, the program warned that the k-points may be too few for this response.", "electronic_dielectric_constant": 17.0, "static_dielectric_constant": 31.9, "mean_born_charges_e": {"Ge": 2.02, "In": 2.98, "Te": -1.08}}, "run_times": ["r²SCAN+rVV10 relaxation, perturbation theory with a field and Allen–Feldman sums in our DFT code (103 atoms): 3,199 s on 16 vCPUs (AMD EPYC)."]}